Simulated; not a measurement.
{"formula": "Co2Al5", "space_group": "P6_3/mmc", "property": "a calculation that gave no result", "of": {"calculation": "the Boltzmann equation for a metal", "settings": {"spin-orbit": false, "functional": "r2SCAN"}}, "method": {"name": "An attempt at harmonic phonons and their coupling to the electrons by linear response in r²SCAN, without spin–orbit coupling, and then at the Boltzmann equation", "program": "dft"}, "structure": {"cell": {"a": 7.613, "c": 7.52}, "sites": [["Co", "2c", "1/3", "2/3", 0.25], ["Co", "6h", 0.8731, 0.7462, 0.25], ["Al", "2a", 0, 0, 0], ["Al", "6h", 0.5318, 0.0636, 0.25], ["Al", "12k", 0.1938, 0.3876, 0.061]], "relaxed_in": "r²SCAN", "starting_structure": "a measured one from the Crystallography Open Database"}, "ground_state": {"method": "r²SCAN", "program": "dft", "energy_above_hull_meV_per_atom": 0, "magnetic_order": "none"}, "notes_on_the_results": {"notes": ["No value is given. The calculation needed more memory than a run is given here."]}, "run_times": {"this_calculation": ["r²SCAN single point (28 atoms, 3×3×3 k-mesh): 14 s on 4 vCPUs (AMD EPYC).", "r²SCAN single point (28 atoms, 7×7×7 k-mesh): 7 s on 16 vCPUs (AMD EPYC).", "r²SCAN relaxation (28 atoms, 5×5×5 k-mesh, 3 steps): 9 s on 16 vCPUs (AMD EPYC).", "r²SCAN DFPT electron–phonon coupling with its ground state, Boltzmann resistivity and Eliashberg equations, out of memory (28 atoms, 4×4×4 k-mesh, 2×2×2 q-mesh): 1.9 h on 60 vCPUs (Intel Xeon).", "Together these used 114 vCPU-hours."]}}